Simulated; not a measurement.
{"film": "amorphous In–Zn oxide (In:Zn = 2:1)", "defect": "an added O₂ molecule", "series": "O₂ molecules in amorphous In–Zn oxide (In:Zn = 2:1), from site to site", "method": "Plane-wave PAW DFT in our DFT code, at the one k-point (¼, ¼, ¼) and at the film's own fixed lattice. r²SCAN found the structures, with the middle of a smooth cutoff at 330 eV in the searches and then at 540 eV. HSE06, DD-PBE0 and HISS are single points at those structures, at 510 eV. DD-PBE0 has 1/ε∞ = 0.246 of exact exchange, by the film's calculated ε∞, and HISS is a double range-separated hybrid. An even number of electrons was relaxed without spin, and then tested for a lower magnetic state in r²SCAN, but not in the hybrids. \"HSE06, relaxed\" is no single point, but has each structure converged again in HSE06. At each charge DFT relaxed starting structures about the site. Where a first round of those gave a form of the wanted sort, with an even number of electrons, a learned potential proposed more. The lowest form of that sort was taken, which needn't be the lowest in the cell. Where hops were searched, it then settled, step by step, into any lower minimum that it reaches with its charge kept, either over less than 0.2 eV or, if that minimum is no hop away, by a way no higher than its lowest hop. The film wasn't annealed about it. The two added O stay bonded: as a molecule at 0, a superoxide at −1 and a peroxide at −2. Unlike other even forms, the molecule was relaxed with spin, as a triplet, and has to keep at least 1.4 of its spin of 2 on its own atoms. Two separate added O may lie lower, and so may the charge −4, as two oxide ions. The first starts lay within about 3.5 Å of the chosen O, and were followed wherever they relaxed to. No dispersion correction was added, which would lower a molecule's energy in the film. Its turning and rattling are treated as harmonic vibrations, which is crude in a wide void. A formation energy has the Fermi level at the same method's conduction edge, counts O from ½O₂ at rest, and has Kumagai and Oba's correction for a charge's images. A level (q/q′) is the Fermi level at which those charges' lowest forms tie. Unless they say otherwise, levels are counted from the same method's conduction edge in the perfect cell, with its atoms at rest, so a positive one is in the band. The valence edge is that cell's highest filled level, and a level under it means that the holes would rather be in the band. Two charges' forms may lie at different places, and what is calculated from both then includes the energy of that move. The edges are from a 2×2×2 mesh through Γ. Electrons that spread over more than a quarter of the atoms are the band's, and give no value. Atoms' charges and spins, lengths and harmonic wavenumbers are r²SCAN's, the last with all but the defect's own atoms held. A free energy adds the ideal gases, those atoms' modes and an O₂'s spin states, less the chosen O's three modes for each O of the film that those atoms include or replace, and no other change in the film's vibrations or edges. To see whether the glass itself had relaxed, each of r²SCAN's forms was undone and relaxed, which can miss a gain. A form one hop away wasn't, and may include one. It's the end of a hop that was recorded, and others may end lower. In, Ga and Zn count as bonded to O, F or N within 2.65, 2.35 and 2.5 Å, and to Cl within 0.35 more. Two anions are bonded within 2.1 Å, or 2.3 with Cl. A metal's count of O leaves out an added O₂. Its bond to O is broken or made if it passes that length by 0.15 Å on both sides. Coordinates are in Å from the middle of the defect's anions, or from the O that has most of a lone hole, as are a form's distances to the chosen site and to other forms. The film's change leaves out any atom that is added or taken out, with its bonds.", "film's_making": "The film is modelled by 8 cubic, periodic and stoichiometric cells of 168 atoms, with no surface and no hydrogen of their own. A learned potential cooled each from a melt, at 30 K/ps from 1,900 to 700 K, at no pressure. Most compositions were cooled more slowly, but those like this one then tend to crystallise. r²SCAN relaxed the cells to zero pressure, though a cube keeps a shear stress of about 1 GPa, and aged them: it put a vacancy (neutral, and +2) or a proton at each O, or a hydride beside each metal atom, relaxed, undid that and relaxed again, and kept any form that was over 0.04 eV lower with no O–O or metal–metal bond. A wider search can still find lower ones. A sputtered or ALD film isn't made so, and its structure may differ.", "known_errors": "At 30 sites of ten such defects in three compositions, r²SCAN's search was repeated with up to twice the starts and other random shakes. Of their 55 forms, 51 kept their energy within 0.05 eV. The other four differed by 0.3 to 0.5 eV (20 to 35% of r²SCAN's mean gap), two each way, so a search can miss a lower form. In cells four times as large, relaxed again in r²SCAN at the lower cutoff and with no new search, 55 formation energies moved by 0.13 eV, and 39 levels by 0.12 (root mean squares; both about 9% of that gap). Those of charged added O, of two holes and of two trapped electrons moved by up to 0.5. At the same structures, 16 r²SCAN levels differed in VASP by 0.04 eV, and 47 formation energies by 0.08 (root mean squares; 3 and 6% of that gap). From each method's conduction edge, 27 two-electron levels of added O, and of N, F or Cl in an O's place, lay on average 0.60 eV higher in r²SCAN than in the RPA with G₀W₀'s edge, and 0.42 higher in HSE06 (20 and 14% of G₀W₀'s gap). DD-PBE0's and HISS's differed from the RPA's by 2 and 4% of it (root mean squares).", "lab_check": "No energy or level of this defect in an amorphous film was compared with a measurement, so those and their trends with composition are unchecked. We found no sound measured energy of a peroxide of In, Ga or Zn. In crystals, the enthalpies of making Li₂O₂, SrO₂ and BaO₂ from their metals' oxides and O₂ were compared with measured ones, at 298 K and with r²SCAN's harmonic modes. HSE06's were too high by 0.29 eV for each added O (a root mean square; 49% of their size), which misses our bar of 0.2 eV, DD-PBE0's by 49%, HISS's by 41% and r²SCAN's by 27%. HSE06's changes between metals were off by 17% of the measured changes, within our bar of 50%. HSE06's gap of amorphous InGaZnO₄ is 21% under measured ones, and DD-PBE0's and HISS's are 8 to 9% over.", "cell": {"atoms": "In48 Zn24 O96", "side_Å": 13.01, "film's_density_g/cm³": 6.48}, "site": "cell 7, site 121, an O that was chosen beside its cell's widest void", "cell's_gap_eV": {"r²SCAN": 0.91, "HSE06": 1.94, "DD-PBE0": 2.59, "HISS": 2.83, "HSE06, relaxed": 2.01}, "calculated_static_permittivity_in_the_correction": 14.2, "charges": [{"charge": "0", "starting_structures": "28, of which 5 shared their charge with a band, or had another spin on the molecule", "it_is": "a triplet O₂ molecule", "bonds": ["O–O at 1.219 Å"], "its_anions": [{"atom": "O", "its_metals_(and_how_many_O_each_has)": "none", "Bader_charge_e": -0.1, "spin": 0.86}, {"atom": "O", "its_metals_(and_how_many_O_each_has)": "Zn at 2.27 Å (4 O), Zn at 2.45 Å (4 O)", "Bader_charge_e": -0.1, "spin": 0.85}], "from_the_chosen_site_Å": 2.13, "film's_change": {"furthest_move": "O by 0.54 Å", "move_over_0.5_Å": "1 O", "bonds_broken": "1 Zn–O"}, "its_own_atoms'_wavenumbers_cm⁻¹": [1459, 307, 201, 156, 141, 108], "formation_energy_eV": {"r²SCAN": 0.69, "HSE06": 1.23, "DD-PBE0": 1.21, "HISS": 1.14, "HSE06, relaxed": 1.19}, "to_add_for_a_free_energy_eV": {"against": "0.2 bar of O₂", "100 °C": 0.65, "250 °C": 0.89}}, {"charge": "−1", "starting_structures": "14, of which 1 shared their charge with a band, or had another spin on the molecule", "it_is": "a superoxide ion", "bonds": ["O–O at 1.319 Å"], "its_anions": [{"atom": "O", "its_metals_(and_how_many_O_each_has)": "Zn at 2.04 Å (4 O), Zn at 2.04 Å (3 O)", "Bader_charge_e": -0.46, "spin": 0.4}, {"atom": "O", "its_metals_(and_how_many_O_each_has)": "Zn at 2.28 Å (4 O)", "Bader_charge_e": -0.34, "spin": 0.52}], "from_the_chosen_site_Å": 2.07, "film's_change": {"furthest_move": "O by 0.84 Å", "move_over_0.5_Å": "3 O", "bonds_broken": "1 In–O and 1 Zn–O", "bonds_made": "1 In–O"}, "atoms_within_3.5_Å_xyz": "O 0.48 -0.10 -0.44; O -0.48 0.10 0.44; Zn -0.10 0.00 -2.39; Zn 2.37 -0.71 0.03; Zn 0.16 -0.33 2.58; O 1.37 -1.67 1.60; O -0.39 1.90 -2.13; O -1.72 -1.05 -2.13; O 1.58 2.42 0.98; In 1.56 2.39 -1.34; O -1.16 1.08 2.79; O -0.79 -3.14 -0.01; O 2.91 0.82 -1.27; Zn -2.78 0.68 1.64; O -2.85 -1.20 1.37; In -2.61 -2.18 -0.54; In -2.24 2.29 -1.30", "its_own_atoms'_wavenumbers_cm⁻¹": [1194, 507, 259, 246, 174, 131], "highest_filled_Kohn–Sham_level,_where_it's_over_the_valence_edge_and_lies_at_the_defect,_from_the_conduction_edge_eV": {"r²SCAN": -0.17, "HSE06": -1.33, "DD-PBE0": -1.99, "HISS": -2.29, "HSE06, relaxed": -1.24}, "formation_energy_eV": {"r²SCAN": 0.64, "HSE06": 0.94, "DD-PBE0": 0.64, "HISS": 0.4, "HSE06, relaxed": 0.88}, "of_which_the_images'_correction_in_r²SCAN_eV": 0.06, "to_add_for_a_free_energy_eV": {"against": "0.2 bar of O₂", "100 °C": 0.7}}, {"charge": "−2", "starting_structures": "40", "it_is": "a peroxide ion", "bonds": ["O–O at 1.454 Å"], "its_anions": [{"atom": "O", "its_metals_(and_how_many_O_each_has)": "Zn at 1.95 Å (3 O), In at 2.22 Å (5 O), Zn at 2.37 Å (4 O)", "Bader_charge_e": -0.7}, {"atom": "O", "its_metals_(and_how_many_O_each_has)": "In at 2.18 Å (4 O), In at 2.22 Å (5 O), Zn at 2.27 Å (4 O)", "Bader_charge_e": -0.72}], "from_the_chosen_site_Å": 4.42, "film's_change": {"furthest_move": "O by 2.67 Å", "move_over_0.5_Å": "2 O and 1 Zn", "bonds_broken": "1 In–O and 2 Zn–O", "bonds_made": "2 In–O and 1 Zn–O"}, "its_own_atoms'_wavenumbers_cm⁻¹": [918, 522, 428, 362, 292, 189], "highest_filled_Kohn–Sham_level,_where_it's_over_the_valence_edge_and_lies_at_the_defect,_from_the_conduction_edge_eV": {"r²SCAN": -0.38, "HSE06": -1.47, "DD-PBE0": -2.12, "HSE06, relaxed": -1.48}, "formation_energy_eV": {"r²SCAN": 0.57, "HSE06": 0.7, "DD-PBE0": 0.1, "HISS": -0.38, "HSE06, relaxed": 0.61}, "of_which_the_images'_correction_in_r²SCAN_eV": 0.33, "to_add_for_a_free_energy_eV": {"against": "0.2 bar of O₂", "100 °C": 0.77}}], "between_the_charges'_forms_in_r²SCAN_Å": {"0 and −1": 0.2, "0 and −2": 2.8, "−1 and −2": 3.0}, "levels_from_the_conduction_edge_eV": {"(0/−2)": {"r²SCAN": -0.06, "HSE06": -0.27, "DD-PBE0": -0.56, "HISS": -0.76, "HSE06, relaxed": -0.29}, "(0/−1)": {"r²SCAN": -0.04, "HSE06": -0.29, "DD-PBE0": -0.58, "HISS": -0.74, "HSE06, relaxed": -0.3}, "(−1/−2)": {"r²SCAN": -0.07, "HSE06": -0.25, "DD-PBE0": -0.53, "HISS": -0.78, "HSE06, relaxed": -0.28}}, "correlation_energy_U,_the_second_electron's_level_less_the_first's_eV": {"r²SCAN": -0.03, "HSE06": 0.04, "DD-PBE0": 0.04, "HISS": -0.04, "HSE06, relaxed": 0.03}, "stablest_of_these_charges_at_the_conduction_edge,_before_any_hop": {"r²SCAN": "−2", "HSE06": "−2", "DD-PBE0": "−2", "HISS": "−2", "HSE06, relaxed": "−2"}, "those_methods_agree_on_it": true, "notes": ["At charge −1, in r²SCAN, the highest filled level lies over the conduction edge or within 0.3 eV of it, so in a larger cell the band may take its electrons."], "note_on_the_runs": "A run of rough relaxations has up to four, with the time of all and the steps of the longest.", "run_times": ["rough r²SCAN relaxations of a search, in our DFT code, 7 runs (170 atoms): 439 to 2,659 s each on 8 vCPUs (AMD EPYC, Intel Xeon).", "rough r²SCAN relaxations of a search, in our DFT code, 28 runs (168 to 170 atoms): 61 to 2,742 s each on 4 vCPUs (AMD EPYC, Intel Xeon).", "relaxations with a learned potential, and not DFT, 2 runs (170 atoms): 8 to 9 s each on one shared H100.", "r²SCAN relaxation and single point, in our DFT code (170 atoms): 884 s on 16 vCPUs (Intel Xeon).", "single points in HSE06, DD-PBE0, HISS, with the search for lower states, in our DFT code, 3 runs (170 atoms): 39 to 397 s each on one H100.", "HSE06 relaxation and single point, in our DFT code, 3 runs (170 atoms): 26 to 109 s each on one H100.", "r²SCAN force constants by finite differences, in our DFT code, 4 runs (168 to 170 atoms): 185 to 2,306 s each on 8 vCPUs (AMD EPYC, Intel Xeon).", "r²SCAN relaxation and single point, in our DFT code, 3 runs (168 to 170 atoms): 189 to 522 s each on 8 vCPUs (AMD EPYC).", "the molecule O₂ in each method, in our DFT code (2 atoms): 246 s on 8 vCPUs (AMD EPYC).", "single points in HSE06, DD-PBE0, HISS, with the search for lower states, in our DFT code (168 atoms): 51 s on one H200.", "HSE06 relaxation and single point, in our DFT code (168 atoms): 23 s on one H200.", "single points in r²SCAN, HSE06, DD-PBE0, HISS, with the search for lower states, in our DFT code (168 atoms): 124 s on one H200.", "single points in HSE06, with the search for lower states, in our DFT code (168 atoms): 36 s on one H200."]}